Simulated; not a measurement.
{"material": "amorphous Ge₁₃As₈Te₇₂Se₇", "family": "infrared chalcogenide glasses", "design": {"base": "Te", "second": "Ge", "second_percent": 13, "third": "Se", "third_percent": 7, "fourth": "As", "fourth_percent": 8}, "nominal_atomic_percent": {"As": 8.0, "Ge": 13.0, "Se": 7.0, "Te": 72.0}, "method": "One cell of this glass, which learned potentials quenched from the melt and DFT then relaxed. One cell's values scatter about the glass's. The melts were cooled under a load, which was chosen to bring six trial glasses near their measured densities. So fast a quench leaves more disorder than a real glass has, and the composition may really crystallise or unmix. VASP then calculated the cells in r²SCAN+rVV10 at one k-point, without spin. A cell counts as relaxed if no force is over 0.15 eV/Å. A learned potential proposes how the ions follow a strain or a field, and directions in which it slides are pinned. That can leave one cell's modulus a fifth too high. The moduli are Voigt's averages, an upper bound. Neighbours are counted within 0.4 Å of the sum of their covalent radii but not across four-membered rings, and their means are over the atoms. The mean bond length averages each kind of bond's median. The formation energy is from the elements' crystals and molecules, whose runs had their own cutoff and k-meshes, with no correction. The electrons' responses are plain r²SCAN's. The spectrum is of independent electrons on a finer mesh, with the empty bands raised by HSE06's shift. Tauc's line is fitted where α is 100,000 to 400,000 per cm. The index is at 1550 nm, from that spectrum alone. The index leaves out the defects' absorption, below the Tauc gap or under 0.25 eV in r²SCAN. A nearly gapless cell's index can be a fifth from the others'.", "check_against_measurements": {"summary": "Against measurements on chalcogenide films and glasses, this method's mean error, and its root-mean-square error in a change, were: density 3% low and 4% (32 cases, and 1 with no value); Young's modulus 14% low and 20% (32 cases); index 7% high and 11% (18 cases); dielectric constant κ 4% high and 24% (8 cases, and 2 with no value); Tauc gap 22% low and 29% (27 cases). Over amorphous materials of all sorts, they were 1% high and 2% for 50 bond lengths, and 1% high and 13% for 53 coordination numbers. Between like materials the Tauc gap did no better than predicting no change. There were too few cases to judge dielectric constant κ. No formation energy or thermal conductivity was compared.", "properties": {"density": {"bar": "met", "least_change_taken_as_resolved": "10%"}, "Young's modulus": {"bar": "missed, with an error in a change of 20%, against a bar of 13% and 44% for predicting no change", "least_change_taken_as_resolved": "22%"}, "refractive index": {"bar": "missed, with an error in a change of 11%, against a bar of 3.5% and 22% for predicting no change", "least_change_taken_as_resolved": "13%"}, "mean bond length": {"bar": "missed, with an error in a change of 2.7% among films, against a bar of 2% and 22% for predicting no change", "least_change_taken_as_resolved": "4%"}, "mean coordination number": {"bar": "missed, with an error in a change of 13% (15% among films), against a bar of 10% and 69% for predicting no change", "least_change_taken_as_resolved": "17%"}}, "failed": {"Tauc gap, between like materials": "an error in a change of 29%, against a bar of 9% and 24% for predicting no change"}}, "atoms_in_the_cell": {"As": 8, "Ge": 13, "Se": 7, "Te": 72}, "density_g_per_cm3": 5.309, "youngs_modulus_gpa": 17.717, "mean_coordination": 2.44, "mean_bond_length_angstrom": 2.676, "formation_energy_ev_per_atom": 0.065, "refractive_index": 4.224, "tauc_gap_ev": 0.701, "bulk_modulus_gpa": 14.431, "shear_modulus_gpa": 6.838, "hse06_gap_between_levels_at_gamma_ev": 0.934, "failures": ["It gave no response to a field. The electrons didn't reach self-consistency."], "structure_from_the_learned_potential": {"cubic_cell_side_angstrom": 15.032, "positions_angstrom": {"As": [[2.215, 0.304, 7.854], [4.491, 2.216, 0.355], [0.961, 7.235, 15.026], [2.584, 2.216, 13.807], [13.26, 10.715, 2.469], [7.788, 9.805, 6.395], [0.282, 12.046, 2.005], [4.53, 2.324, 10.078]], "Ge": [[0.983, 3.77, 14.861], [1.62, 0.18, 14.863], [4.057, 7.462, 6.912], [1.893, 10.262, 4.803], [6.863, 0.949, 3.733], [4.021, 4.325, 1.598], [5.931, 6.157, 9.985], [9.335, 7.445, 4.378], [14.3, 5.272, 5.891], [1.624, 7.763, 7.232], [1.116, 14.165, 10.787], [5.766, 5.579, 13.658], [7.298, 4.415, 3.845]], "Se": [[11.62, 6.98, 4.182], [4.807, 6.337, 0.683], [7.981, 6.363, 2.684], [7.502, 2.687, 2.224], [1.689, 4.547, 1.994], [0.773, 5.566, 13.289], [4.34, 1.45, 7.859]], "Te": [[12.036, 5.846, 7.201], [7.093, 2.539, 9.34], [4.523, 10.675, 4.563], [8.435, 7.26, 6.808], [0.198, 13.744, 13.191], [6.282, 3.017, 13.652], [6.984, 13.26, 5.929], [7.081, 8.439, 9.602], [8.036, 1.031, 6.05], [0.986, 6.283, 9.25], [4.293, 1.207, 4.268], [7.427, 11.44, 12.449], [13.771, 14.927, 5.811], [4.261, 13.643, 5.451], [7.336, 14.621, 0.053], [6.411, 9.979, 1.602], [13.686, 2.688, 0.191], [3.523, 13.207, 10.325], [13.958, 3.93, 3.662], [9.519, 11.108, 7.975], [7.884, 14.444, 9.485], [4.82, 7.874, 4.456], [11.236, 2.113, 8.903], [13.922, 10.669, 10.653], [12.388, 7.933, 11.415], [1.18, 1.462, 5.674], [11.467, 4.633, 12.957], [7.939, 4.719, 10.822], [0.863, 9.52, 13.697], [1.14, 4.161, 7.332], [11.206, 13.186, 5.252], [7.936, 7.076, 13.61], [6.735, 11.931, 9.487], [4.235, 9.786, 14.799], [12.719, 10.793, 14.951], [4.674, 0.215, 11.732], [12.739, 4.385, 9.486], [9.734, 5.275, 14.977], [14.409, 13.056, 9.197], [13.675, 6.962, 1.319], [10.122, 2.258, 12.15], [12.392, 0.638, 12.108], [3.298, 13.784, 1.243], [4.029, 6.152, 11.772], [1.691, 10.319, 7.708], [0.988, 1.583, 9.862], [0.223, 7.563, 5.068], [5.097, 13.03, 14.341], [8.685, 14.412, 12.13], [4.655, 4.409, 4.18], [8.903, 9.994, 4.027], [1.585, 9.801, 1.982], [8.588, 3.942, 5.996], [10.159, 9.643, 11.821], [1.574, 9.248, 10.995], [11.339, 12.052, 11.137], [11.414, 12.583, 2.55], [11.698, 8.153, 14.894], [11.081, 1.285, 3.19], [8.57, 10.617, 0.035], [7.416, 13.665, 2.735], [11.526, 14.265, 14.371], [4.537, 9.435, 8.547], [0.871, 12.7, 4.496], [4.972, 5.199, 7.763], [12.133, 2.051, 6.273], [11.938, 10.802, 6.621], [5.649, 9.203, 12.443], [11.241, 4.178, 3.388], [14.903, 0.701, 1.698], [12.966, 8.625, 8.714], [10.179, 1.312, 0.57]]}}, "structure_relaxed_by_dft": {"cubic_cell_side_angstrom": 15.225, "positions_angstrom": {"As": [[2.022, 0.294, 8.114], [4.636, 2.335, 0.333], [1.064, 7.276, 15.1], [2.712, 2.254, 13.98], [13.135, 10.999, 2.774], [7.756, 9.848, 6.298], [0.033, 12.12, 2.058], [4.374, 2.314, 10.344]], "Ge": [[1.127, 3.838, 15.039], [1.792, 0.192, 15.07], [4.094, 7.736, 6.847], [2.116, 11.089, 4.737], [6.923, 1.062, 3.791], [4.143, 4.51, 1.421], [5.925, 6.228, 9.899], [9.569, 7.367, 4.585], [14.502, 5.162, 6.044], [1.656, 7.877, 7.128], [1.063, 14.304, 11.067], [5.766, 5.643, 13.525], [7.486, 4.471, 3.776]], "Se": [[11.814, 6.833, 4.561], [4.697, 6.484, 0.274], [8.245, 6.466, 2.775], [7.705, 2.682, 2.207], [1.826, 4.704, 1.944], [0.829, 5.596, 13.398], [4.168, 1.448, 8.123]], "Te": [[12.237, 5.823, 7.425], [6.855, 2.566, 9.328], [4.726, 11.076, 4.475], [8.514, 7.409, 6.951], [0.267, 13.878, 13.531], [6.349, 3.104, 13.733], [6.933, 13.552, 5.884], [6.875, 8.66, 9.727], [8.038, 1.109, 6.146], [1.094, 6.519, 9.276], [4.345, 1.409, 4.367], [7.499, 11.234, 12.751], [13.759, 0.157, 5.803], [4.2, 14.094, 5.624], [7.867, 14.79, 0.051], [7.01, 10.134, 1.884], [14.1, 2.584, 0.103], [3.493, 13.366, 10.568], [14.3, 3.916, 3.702], [9.304, 11.292, 7.949], [8.326, 14.627, 10.832], [4.53, 8.307, 4.302], [11.513, 2.222, 9.263], [14.151, 10.743, 10.691], [12.605, 7.892, 11.307], [1.068, 1.544, 5.959], [11.284, 4.691, 12.826], [7.92, 4.722, 10.705], [0.715, 9.597, 13.817], [1.211, 4.25, 7.565], [11.133, 13.505, 5.294], [7.924, 7.178, 13.746], [6.783, 12.539, 9.923], [4.596, 10.436, 0.057], [13.008, 10.776, 0.175], [4.608, 0.166, 11.991], [13.123, 4.416, 9.805], [9.74, 5.435, 14.993], [14.527, 13.245, 9.454], [14.016, 6.905, 1.311], [10.128, 2.166, 12.401], [12.385, 0.667, 11.924], [3.527, 14.049, 1.251], [3.98, 6.043, 11.609], [1.469, 10.517, 7.268], [0.874, 1.543, 10.166], [0.116, 7.436, 5.107], [5.273, 13.13, 14.503], [9.635, 13.33, 12.989], [4.849, 4.588, 3.935], [9.239, 9.969, 4.091], [1.247, 9.826, 2.62], [8.75, 3.953, 5.925], [10.252, 9.36, 11.717], [1.599, 9.551, 11.2], [11.162, 11.872, 10.913], [11.218, 12.765, 2.586], [11.989, 8.15, 15.201], [11.525, 0.903, 2.966], [8.971, 10.339, 15.137], [7.457, 13.887, 2.946], [12.406, 14.841, 14.628], [4.53, 9.704, 8.555], [0.904, 13.364, 4.26], [5.044, 5.422, 7.588], [12.066, 2.225, 6.536], [11.794, 11.159, 6.671], [5.302, 9.304, 12.852], [11.531, 3.61, 3.622], [0.215, 0.861, 1.803], [13.029, 8.555, 8.62], [10.343, 1.232, 0.377]]}}, "run_times": ["melt and quench on a learned NEP in LAMMPS, and an anneal on PET-MAD-S 1.6, 6 runs (100 atoms): 701 to 1,382 s each on 4 vCPUs (AMD EPYC, Intel Xeon).", "r²SCAN+rVV10 relaxation in VASP, 6 runs (100 atoms): 1,334 to 3,497 s each on 16 vCPUs (AMD EPYC).", "a step, with no result, 4 runs: 81 to 17,141 s each on 16 vCPUs (AMD EPYC, Intel Xeon).", "r²SCAN+rVV10 elastic constants in VASP, 6 runs (100 atoms): 1,772 to 2,369 s each on 16 vCPUs (AMD EPYC).", "HSE06 levels in VASP, 4 runs (100 atoms): 154 to 262 s each on 16 vCPUs (AMD EPYC, Intel Xeon).", "r²SCAN optical spectrum in VASP, 4 runs (100 atoms): 408 to 1,142 s each on 16 vCPUs (AMD EPYC, Intel Xeon)."]}